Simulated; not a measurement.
{"formula": "Sr2InMoO6", "space_group": "P2_1/c", "property": "magnetic ordering temperature, exchange couplings and magnons", "method": {"name": "r²SCAN+U (U = 2.7 eV on Mo) fit to collinear orders' energies, with a classical Monte Carlo", "program": "The DFT code and UppASD 6.0.2", "known_error": "On oxides and fluorides with a U it was mostly too low, and came within a quarter of the measured ordering temperature for 7 of 9 in our first test but only 1 of 11 in a second, where it gave 0.1 to 2 times the measured one, and it was far too high for a ferromagnetic iodide."}, "notes": ["The couplings are from the energies of collinear orders, with the relaxed crystal held. 17 runs were made, in cells of up to 40 atoms. The k-meshes have 16 to 36 points.", "The Curie–Weiss temperature is much rougher than an ordering temperature, and can have the wrong sign where couplings compete.", "A coupling's neighbours are the number of such pairs that an atom of its first site has, on average.", "With the same couplings, quantum spins S would have mean-field and Curie–Weiss temperatures (S + 1)/S times as large as these classical ones.", "With a U the couplings and magnons may still be too strong. Classical spins order too low, which can hide that in the temperature.", "The remaining notes are on the crystal's structure and ground state.", "The gap in r²SCAN+U may be too narrow, but a U on Mo or W can also open a gap in a crystal that is really a metal.", "r²SCAN+U can choose the wrong magnetic order, or give one to a crystal that really has none.", "A U can give moments to a compound with one d electron that really has none, as it does the metal SrVO₃, and VO₂, whose ions really pair."], "caution": "Some of these results are doubtful; see the notes after them.", "structure": {"cell": {"a": 5.694, "b": 5.74, "c": 9.883, "beta": 124.66}, "sites": [["Sr", "4e", 0.2557, 0.0318, 0.7513], ["In", "2a", 0, 0, 0], ["Mo", "2d", 0.5, 0, 0.5], ["O", "4e", 0.189, 0.0196, 0.2585], ["O", "4e", 0.2663, 0.6988, 0.0321], ["O", "4e", 0.3343, 0.2213, 0.0402]], "relaxed_in": "r²SCAN+U (U = 2.7 eV on Mo)", "starting_structure": "a calculated one from the Alexandria database"}, "values": {"curie_temperature_K": 8.7, "mean_field_temperature_K": 11, "curie_weiss_temperature_K": 11, "model_keeps_the_order": true, "magnon_bandwidth_meV": 11, "spin_wave_stiffness_meV_Å2": 30, "exchange_stiffness_pJ_per_m": 0.09, "mean_spins_with_what_they_induce_μB": {"Mo": 1.0}, "chief_couplings": [{"pair": "Mo–Mo", "distance_Å": 5.71, "neighbours": 4, "J_meV": 0.43}, {"pair": "Mo–Mo", "distance_Å": 5.75, "neighbours": 4, "J_meV": 0.24}, {"pair": "Mo–Mo", "distance_Å": 5.75, "neighbours": 2, "J_meV": 0.13}]}, "ground_state": {"method": "r²SCAN+U", "program": "dft", "energy_above_hull_meV_per_atom": 8, "magnetic_order": "ferromagnetic"}, "notes_on_the_results": {"notes": ["They are fitted to E = −Σ J e·e over pairs of unit vectors, so a positive J favours parallel spins. There are 6 couplings, out to 8.1 Å, which take in those of longer bonds. Of the couplings, 3 are too small to tell from none, and taken as none. The fit misses the energies by 0.05 meV per spin, where those energies span 2.7 meV per spin. So large a misfit could hide weak couplings that matter, so the results are rough.", "All of one atom's couplings add up to: Mo +2.92 meV.", "In the model this order is stable against every small turn, so no spiral, canting or other order lies lower.", "The magnons are from linear spin-wave theory without anisotropy. Their stiffness is the geometric mean of three principal values that run from 19 to 47 meV Å²."]}, "run_times": {"this_property": ["r²SCAN+U single point, 16 runs (spin-polarised): from 13 s (20 atoms, 36 k-points) to 26 s (40 atoms, 16 k-points) on 16 vCPUs (AMD EPYC), summing to 4.8 min.", "r²SCAN+U single point (20 atoms, 36 k-points, spin-polarised): 20 s on 4 vCPUs (AMD EPYC).", "UppASD, classical Heisenberg Monte Carlo temperature scan with the model's ground state and spin waves (2 spins and 10 couplings per cell, supercells of some thousands of spins): 27 s on 16 vCPUs (AMD EPYC).", "Together these used 86 vCPU-minutes."]}}